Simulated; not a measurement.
{"formula": "Cu3NbS4", "space_group": "P-43m", "property": "relaxed structure and ground state", "method": {"name": "r²SCAN+D4", "program": "dft", "in_general": "The crystal is relaxed with density functional theory in a plane-wave PAW code, using r²SCAN+D4, with spin. That is r²SCAN, a meta-GGA functional, with the D4 correction for dispersion forces. DFT starts from a learned potential's guess (PET-MAD or PET-OMat) where that lies near the starting structure, and from the starting structure too where the guess goes far. A few collinear magnetic orders are tried wherever a moment survives, and the relaxation keeps the starting symmetry unless such an order lowers it. All this is at 0 K, for perfectly ordered crystals, without zero-point energy, spin–orbit coupling or a Hubbard U. D4 adds an attraction between pairs of atoms, whose strength goes by their elements, their numbers of neighbours and their estimated charges, and a term for triples. For many elements the pairs' strength can change abruptly with the number of neighbours, which put steps of up to 40 meV per atom in the energies of their measured crystals as we scaled the cells. Such steps turned up with Be, Na, Mg, K, Ca, Cr, Mn, Fe, Co, Ni, Rb, Sr, Tc, Ru, Pd, In, Sn, Cs, Ba, Eu, Re, Os, Tl and Pb, though seldom with some of them. Smaller ones, of up to about 7 meV per atom, also turned up with some of the other elements, most often Mo and W."}, "structure": {"cell": {"a": 5.45}, "sites": [["Cu", "3c", 0, 0.5, 0.5], ["Nb", "1b", 0.5, 0.5, 0.5], ["S", "4e", 0.2552, 0.2552, 0.2552]], "relaxed_in": "r²SCAN+D4", "starting_structure": "a measured one from the Crystallography Open Database", "before_relaxation": {"space_group": "P-43m", "cell": {"a": 5.5}, "sites": [["Cu", "3c", 0, 0.5, 0.5], ["Nb", "1b", 0.5, 0.5, 0.5], ["S", "4e", 0.2574, 0.2574, 0.2574]]}}, "values": {"volume_Å3_per_atom": 20.23, "density_g_per_cm3": 4.23, "formation_energy_eV_per_atom": -0.697, "band_gap_eV": 1.82, "least_direct_gap_eV": 2.26, "magnetic_order": "none"}, "measured": ["Measured at 294 K: a = 5.500 Å (Kars et al., Acta Crystallographica E, 2005; COD 2206580). The relaxed volume is 2.7% smaller. In the measured cell, the relaxed fractional coordinates put every atom within 0.03 Å of its measured place."], "notes_on_the_results": {"notes": ["Relaxed Cu₃NbS₄: space group P-43m, 8 atoms in the primitive cell, 20.23 Å³ per atom, 4.23 g/cm³", "Neighbours: Cu has 4 S at 2.34 Å and 2 Nb at 2.72 Å [CuS₄ tetrahedron]. Nb has 4 S at 2.31 Å and 6 Cu at 2.72 Å [NbS₄ tetrahedron]. S has 1 Nb at 2.31 Å and 3 Cu at 2.34 Å. The shortest Cu–Cu distance is 3.85 Å.", "Formation energy: −0.697 eV per atom, from fcc Cu (space group Fm-3m), bcc Nb (space group Im-3m) and orthorhombic S₈ (space group Fddd).", "Magnetism: no moments survive from a start with parallel spins.", "Band gap (r²SCAN+D4): 1.82 eV, indirect, from R to X. The least direct gap is 2.26 eV, at X."]}, "run_times": {"this_calculation": ["r²SCAN+D4 single point, 2 runs (8 atoms): 7 s (256 k-points) and 14 s (54 k-points, spin-polarised) on 4 vCPUs (AMD EPYC).", "r²SCAN+D4 relaxation (8 atoms, 54 k-points, 5 steps): 12 s on 4 vCPUs (Intel Xeon).", "r²SCAN+D4 single point with band energies, 3 runs (8 atoms, 54 k-points): from 6 s (bands at 14 k-points) to 8 s (bands at 36 k-points) on 4 vCPUs (AMD EPYC), summing to 21 s.", "Together these used 3.6 vCPU-minutes."]}}